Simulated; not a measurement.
{"formula": "K2ScHBr6", "space_group": "P-1", "property": "band gap", "method": {"name": "HSE06, without phonons or spin–orbit coupling, but for the values that name the coupling", "program": "dft"}, "notes": ["HSE06's band edges were sought on its k-mesh, at points where the ground state's bands lie at or near their edges, and where its own levels pointed to a narrower gap. So a place that symmetry doesn't fix is usually taken from those bands, and is only rough.", "Coordinates of k are in the reciprocal axes of the conventional cell."], "caution": "The crystal's structure or ground state is in some doubt; see the notes after the results.", "values": {"band_gap_eV": 4.49, "gap_type": "indirect, but nearly direct", "valence_top_at": "near k = (0.32, 0.09, −0.45)", "conduction_bottom_at": "Γ", "least_direct_gap_eV": 4.52, "least_direct_gap_at": "Γ", "band_gap_with_spin_orbit_eV": 4.45}, "structure": {"cell": {"a": 6.491, "b": 7.612, "c": 7.876, "alpha": 126.62, "beta": 90.72, "gamma": 101.41}, "sites": [["K", "2i", 0.2029, 0.3638, 0.7331], ["Sc", "1a", 0, 0, 0], ["H", "1g", 0, 0.5, 0.5], ["Br", "2i", 0.1925, 0.7498, 0.6559], ["Br", "2i", 0.2174, 0.919, 0.2226], ["Br", "2i", 0.303, 0.3533, 0.1292]], "relaxed_in": "r²SCAN+rVV10", "starting_structure": "a calculated one from the Alexandria database"}, "ground_state": {"method": "r²SCAN+rVV10", "program": "dft", "energy_above_hull_meV_per_atom": 42, "band_gap_eV": 3.51, "magnetic_order": "none"}, "notes_on_the_results": {"notes": ["The gap with spin–orbit coupling is HSE06's, less the 0.04 eV that the coupling takes from the gap in r²SCAN on this structure.", "In r²SCAN the coupling makes the gap direct.", "The remaining notes are on the crystal's structure and ground state.", "The crystal's relaxation moved far from the starting structure."], "on_the_method": {"known_error": "In our tests on ten ionic halides to which it gave 4 to 6 eV, HSE06 was 1.1 to 2.6 eV narrower than the measured band gap."}}, "run_times": {"this_property": ["HSE06 single point with band energies (10 atoms, 3×3×3 k-mesh, bands at 10 k-points): 16 s on 16 vCPUs (Intel Xeon).", "r²SCAN single point (10 atoms, 36 k-points): 10 s on 4 vCPUs (Intel Xeon).", "r²SCAN single point (10 atoms, 144 k-points): 13 s on 16 vCPUs (Intel Xeon).", "r²SCAN single point with band energies (10 atoms, 36 k-points, bands at 101 k-points): 9 s on 16 vCPUs (Intel Xeon).", "r²SCAN single point with band energies, 2 runs (10 atoms, 36 k-points): 19 s (bands at 15 k-points) and 22 s (bands at 53 k-points) on 4 vCPUs (Intel Xeon).", "r²SCAN+SOC single point with band energies (10 atoms, 36 k-points, with a search for the band edges over many further k-points): 15 s on 16 vCPUs (Intel Xeon).", "Together these used 18 vCPU-minutes.", "Of these, the runs added for a study of the band edges with spin–orbit coupling (methods run: r²SCAN, r²SCAN+SOC) used 13 vCPU-minutes.", "A calculation may also rest on runs that weren't added for it."]}}